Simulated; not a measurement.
{"formula": "Sn4Te3Se", "space_group": "P2/c", "property": "electric field gradients and quadrupole couplings", "method": {"name": "r²SCAN+rVV10", "program": "dft", "known_error": "These runs use's own PAW data, which differ from the ground state's."}, "notes": ["The gradients are for atoms at rest. Vzz is the tensor's principal value of largest size. A site's number counts its element's sites in the structure's order.", "Spin–orbit coupling is left out, which can move the gradients at and beside Sn and Te. In our tests it moved some heavy elements' by next to nothing, and Bi's in Bi₂Se₃ by over half.", "The remaining notes are on the crystal's structure and ground state.", "The ground state's two gaps alone don't show whether spin–orbit coupling has inverted the bands."], "caution": "The crystal's structure or ground state is in some doubt; see the notes after the results.", "structure": {"cell": {"a": 7.641, "b": 8.833, "c": 7.654, "beta": 109.51}, "sites": [["Sn", "4g", 0.2555, 0.1334, 0.008], ["Sn", "4g", 0.2619, 0.3794, 0.4971], ["Te", "2e", 0, 0.1257, 0.25], ["Te", "2e", 0, 0.6247, 0.25], ["Te", "2f", 0.5, 0.875, 0.25], ["Se", "2f", 0.5, 0.3741, 0.25]], "relaxed_in": "r²SCAN+rVV10", "starting_structure": "a calculated one from the Alexandria database"}, "values": {"sites": {"Sn1": {"Vzz_1e21_V_per_m2": 5.01, "asymmetry": 0.11}, "Sn2": {"Vzz_1e21_V_per_m2": -5.03, "asymmetry": 0.19}, "Te1": {"Vzz_1e21_V_per_m2": 3.11, "asymmetry": 0.48}, "Te2": {"Vzz_1e21_V_per_m2": 4.49, "asymmetry": 0.24}, "Te3": {"Vzz_1e21_V_per_m2": -4.09, "asymmetry": 0.63}, "Se": {"Vzz_1e21_V_per_m2": 1.64, "asymmetry": 0.35, "Vzz_axis": "along c"}}}, "ground_state": {"method": "r²SCAN+rVV10", "program": "dft", "energy_above_hull_meV_per_atom": 22, "magnetic_order": "none"}, "notes_on_the_results": {"notes": ["By Löwdin's projections in the DFT code, Se's p orbital along the axis of Vzz holds 1.48 electrons, and the two across it 1.50 each on average. These counts move charge from anions to cations, so they compare only between sites with like neighbours, and to about 0.03 electron. In our tests an imbalance of under 0.2 electron followed the gradient poorly.", "At Sn1, Sn2, Te1, Te2 and Te3, a coarser mesh of k-points may change the gradient by up to a quarter, or by 0.04 × 10²¹ V/m² where it is small.", "The remaining notes are on the crystal's structure and ground state.", "Learned potentials relaxed some other structures of this formula and put them higher, and DFT didn't calculate them, so one may still be lower.", "The ground state's bands, in r²SCAN+rVV10, touch or overlap only slightly, and that functional can close a real gap."]}, "run_times": {"this_property": ["r²SCAN+rVV10 single point with electric field gradients (16 atoms, 420 k-points): 56 s on 16 vCPUs (Intel Xeon).", "r²SCAN+rVV10 single point with electric field gradients on a coarser k-mesh as a check (16 atoms, 192 k-points): 2.8 min on 4 vCPUs (Intel Xeon).", "r²SCAN+rVV10 single point (16 atoms, 72 k-points): 17 s on 16 vCPUs (AMD EPYC).", "Together these used 31 vCPU-minutes."]}}